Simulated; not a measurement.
{"formula": "Ba2SrTeO6", "space_group": "R-3", "property": "point defect", "of": {"defect": "interstitial Te"}, "method": {"name": "r²SCAN supercell at one k-point, searched from several starting structures in PBEsol, corrected for its size, and set against HSE06's band edges", "program": "VASP 6.6.1, with our DFT code for the band edges and the permittivity, and pydefect 0.10.1 for the correction", "known_error": "This sort of defect wasn't checked systematically, but donors' levels deeper than 0.1 eV were 0.4 eV from measured ones on average, and anion vacancies' 0.6 eV; formation energies were 0.5 eV off for Schottky and Frenkel pairs, nearly all in halides, and a like calculation of neutral oxygen vacancies was 0.8 eV off."}, "notes": ["Charges from +4 to −4 were calculated, in a supercell of 60 atoms whose images lie 10.4 Å apart. There, at one mean-value k-point, away from Γ, VASP relaxed 27 defect structures with PBEsol, and then, with r²SCAN, the best at each charge that the defect held. A relaxation stops, often at its first step in the second functional, once it is predicted to gain under 4 meV more in the first or 8 meV in the second, and that gain is counted. One that runs out of steps may have up to 50 meV left. The size correction (after Kumagai and Oba) uses a static permittivity of 15.0 to 19.5 by axis.", "Each charge's spin was chosen at a k-point that splits degenerate levels, and in PBEsol unless another came close there, so a higher one may be the true one. Only its likeliest places were calculated, so a lower one may have been missed. Only the nearest neighbours are listed, so longer bonds may be left out.", "The remaining notes are on the crystal's structure and ground state.", "The gap in r²SCAN is typically 20 to 30% too narrow, by our tests."], "caution": "Some of these results are doubtful; see the notes after them.", "values": {"stable_charges": null, "transition_levels": null, "formation_energy_with_fermi_level_at_valence_band_top_eV": null, "formation_energy_with_fermi_level_in_mid_gap_eV": null}, "structure": {"cell": {"a": 6.113, "c": 14.745}, "sites": [["Ba", "6c", 0, 0, 0.2516], ["Sr", "3a", 0, 0, 0], ["Te", "3b", 0, 0, 0.5], ["O", "18f", 0.0399, 0.4721, 0.2422]], "relaxed_in": "r²SCAN", "starting_structure": "a calculated one from the Materials Project"}, "ground_state": {"method": "r²SCAN", "program": "our DFT code", "energy_above_hull_meV_per_atom": 0, "magnetic_order": "none"}, "notes_on_the_results": {"notes": ["The band edges are HSE06's, by our DFT code, 5.3 eV apart. Aligned by the mean electrostatic potential, HSE06's valence-band top lies 0.80 eV below r²SCAN's, and its conduction-band bottom 0.24 eV above r²SCAN's, whose gap is 4.24 eV with the supercell's settings. These values leave out spin–orbit coupling, which hardly changes the ground state's gap. Unless it is said below, a deep level stays put while those edges move, so its depth changes by that edge's shift.", "The defect's levels aren't settled, since at a charge of −2 and −4 the whole cell rearranged. Started from the same rearrangement, the perfect supercell gains nothing that matters in PBEsol, so the rearrangement is the defect's own, and reaches too far for this cell.", "The study goes on without counting those runs of the defect, so none of the numbers below is settled. As the Fermi level rises through the gap, the defect's charge goes from +4 to +2, then 0, then −1, then −3. (+4/+2) lies 1.29 eV above the valence-band top and 3.99 eV below the conduction-band bottom. It takes more than one electron at once (negative U), and there the charge +3 lies 0.40 eV higher. (+2/0) lies 2.61 eV above the valence-band top and 2.67 eV below the conduction-band bottom. It takes more than one electron at once (negative U), and there the charge +1 lies 0.15 eV higher. (0/−1) lies 3.73 eV above the valence-band top and 1.55 eV below the conduction-band bottom. (−1/−3) lies 4.44 eV above the valence-band top and 0.84 eV below the conduction-band bottom. It takes more than one electron at once (negative U), and there the charge −2 lies 1.65 eV higher.", "At a charge of +4, it has 4 O at 1.90 to 2.32 Å, and one Ba atom has moved 1.3 Å away from it. At a charge of +2, it has 4 O at 2.22 Å, and 2 Ba atoms have moved 0.8 Å away from it. At a charge of 0, it has 1 O at 1.91 Å, and 3 O atoms have moved 1.1 to 1.4 Å away from it. At a charge of −1, with one unpaired electron and 77% of the atoms' spin on one O and one Te, it has 1 O at 2.16 Å and 1 Te at 2.59 Å, and one O atom has moved 1.9 Å away from it. At a charge of −3, with one unpaired electron and 76% of the atoms' spin on one O and one Te, it has 1 O at 2.17 Å and 1 Te at 2.63 Å, and 3 O atoms have moved 1.4 to 1.7 Å off their sites.", "Formation energy, not settled: 6.12 eV with the Fermi level in mid-gap (−1.68 eV at the valence-band top and 2.88 eV at the conduction-band bottom), under the conditions of growth that favour the defect most, with a chemical potential, counted from the element at 0 K, of 0.00 eV for Te, in equilibrium with elemental Te. Under the conditions that favour it least, it costs 5.33 eV more. Where the energy is below zero, the defect would form until it had moved the Fermi level.", "At a charge of +1 the defect can capture a hole from the valence-band top, which frees 2.76 eV. Its luminescence isn't settled, since its levels aren't, so these numbers are only for information. The atoms then move, by 4.2 amu^½ Å in mass-weighted distance, and give 1.51 eV to phonons, so the emission peaks at 1.25 eV. Of that relaxation, 0.30 eV is the correction for the cell's size, mostly for the ions' polarisation beyond it. The motion and its forces are only those within the cell. By the forces that set off that motion, the phonons' mean energy is 36 meV, and so the Huang–Rhys factor is 42. That makes the band 0.55 eV wide at half its height in the cold, and 0.71 eV at 300 K. The two states' parabolas cross 0.26 eV up, which is the classical barrier to capture without light. Any error in HSE06's gap passes into these energies. This capture is at the level (+2/+1), 2.76 eV above the valence-band top and 2.52 eV below the conduction-band bottom. That isn't among the levels above, since the state at a charge of +1 misses being stable by 0.15 eV where it comes nearest. In that state, with one unpaired electron and 49% of the atoms' spin on one Te, it has 4 O at 2.19 to 2.63 Å, and 2 Ba atoms have moved 0.8 Å away from it.", "At a charge of +4, +2, 0, −2 and −4 at least one starting structure didn't settle, or rearranged the whole cell, and is left out. The search stops at a charge of +4, though the defect has more electrons to lose. So a level may be missing, and the formation energy too high where the Fermi level is low.", "These further numbers aren't settled. States at a charge of −2 and −4 aren't counted, since the whole cell rearranged. If they are counted, then by r²SCAN's own states, at +4, +3, +2, +1, 0, −1, −2, −3 and −4, (−1/−2) lies 1.40 eV below the conduction-band bottom, and (−2/−4) lies 0.51 eV below the conduction-band bottom."]}, "run_times": {"this_property": ["Our DFT code, r²SCAN single point (10 atoms, 4×4×4 k-mesh): 6 s on 4 vCPUs (AMD EPYC).", "Our DFT code, HSE06 single point with band energies (10 atoms, 3×3×3 k-mesh, bands at 4 k-points): 30 s on 16 vCPUs (AMD EPYC).", "Our DFT code, r²SCAN single point with band energies (10 atoms, 5×5×5 k-mesh, bands at 4 k-points): 7 s on 4 vCPUs (AMD EPYC).", "Our DFT code, r²SCAN DFPT Γ-point phonons, permittivity and Born charges with their ground state (10 atoms, 4×4×4 k-mesh, further k-points of its own for the field's response): 24 s on 16 vCPUs (AMD EPYC).", "pydefect, finite-size charge corrections, 35 runs: 2 to 3 s each on 4 vCPUs, summing to 86 s.", "Its runs, timed or not, include those on the perfect crystal, and any on an element, but not those behind its hull of competing phases."]}}